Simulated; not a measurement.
{"formula": "AcSiBO5", "space_group": "P3_121", "property": "electric field gradients and quadrupole couplings", "method": {"name": "r²SCAN", "program": "dft", "known_error": "In our tests on 74 crystals, 83 quadrupole couplings of various elements lay typically 10% from the measured ones, and within 25% four times in five, though small ones can be far off."}, "notes": ["The gradients are for atoms at rest. Vzz is the tensor's principal value of largest size. A coupling is the size of eQVzz/h, for the isotope's tabulated quadrupole moment Q (Stone, IAEA, INDC(NDS)-0833, 2021). A site's number counts its element's sites in the structure's order.", "We haven't compared a gradient at Ac with measurement, so the known error doesn't cover it.", "The values leave out spin–orbit coupling.", "The remaining notes are on the crystal's structure and ground state.", "The gap in r²SCAN is typically 20 to 30% too narrow, by our tests."], "caution": "Some of these results are doubtful; see the notes after them.", "structure": {"cell": {"a": 6.989, "c": 6.886}, "sites": [["Ac", "3a", 0.3949, 0, "1/3"], ["Si", "3b", 0.4086, 0, "5/6"], ["B", "3a", 0.8935, 0, "1/3"], ["O", "3b", 0.9633, 0, "5/6"], ["O", "6c", 0.1377, 0.5949, 0.3253], ["O", "6c", 0.1484, 0.3359, 0.029]], "relaxed_in": "r²SCAN", "starting_structure": "a guess, made by putting other elements into another crystal's structure, and relaxing or resizing it with learned potentials"}, "values": {"sites": {"Ac": {"Vzz_1e21_V_per_m2": -40.8, "asymmetry": 0.18}, "Si": {"Vzz_1e21_V_per_m2": 4.1, "asymmetry": 0.96}, "B": {"Vzz_1e21_V_per_m2": 0.46, "asymmetry": 0.67, "Vzz_axis": "at 76° to its shortest bond (to O)", "isotope": "11B", "quadrupole_coupling_size_MHz": 0.447, "highest_NQR_line_MHz": 0.24}, "O1": {"Vzz_1e21_V_per_m2": 9.27, "asymmetry": 0.5, "isotope": "17O", "quadrupole_coupling_size_MHz": 5.74, "highest_NQR_line_MHz": 1.65}, "O2": {"Vzz_1e21_V_per_m2": 4.21, "asymmetry": 0.34, "isotope": "17O", "quadrupole_coupling_size_MHz": 2.61, "highest_NQR_line_MHz": 0.765}, "O3": {"Vzz_1e21_V_per_m2": 7.7, "asymmetry": 0.53, "isotope": "17O", "quadrupole_coupling_size_MHz": 4.77, "highest_NQR_line_MHz": 1.36}}}, "ground_state": {"method": "r²SCAN", "program": "dft", "energy_above_hull_meV_per_atom": 0, "magnetic_order": "none"}, "notes_on_the_results": {"notes": ["By Löwdin's projections, B's p orbital along the axis of Vzz holds 0.57 electrons, and the two across it 0.60 each on average. These counts move charge from anions to cations, so they compare only between sites with like neighbours, and to about 0.03 electron. In our tests an imbalance of under 0.2 electron followed the gradient poorly.", "Where the asymmetry is near 1, Vzz's sign and axis say little.", "The remaining notes are on the crystal's structure and ground state.", "The crystal's relaxation began in space group P3_1 with 24 atoms in the primitive cell, and ended within 0.03 Å of the higher symmetry of space group P3_121."]}, "run_times": {"this_property": ["r²SCAN single point with electric field gradients (24 atoms, 150 k-points): 18 s on 16 vCPUs (Intel Xeon).", "r²SCAN single point (24 atoms, 150 k-points): 28 s on 16 vCPUs (Intel Xeon).", "Together these used 12 vCPU-minutes."]}}